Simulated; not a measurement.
{"formula": "NbNiIn", "space_group": "F-43m", "property": "dielectric response", "method": {"name": "r²SCAN perturbation theory, at 0 K", "program": "dft", "known_error": "In our tests against measurements, in r²SCAN, electronic permittivities were typically 5% off (81 crystals)."}, "notes": ["The remaining notes are on the crystal's structure and ground state.", "In an intermetallic compound, boride, carbide or silicide of a transition metal, the gap in r²SCAN can be too wide as well as too narrow."], "caution": "Some of these results are doubtful; see the notes after them.", "structure": {"cell": {"a": 5.959}, "sites": [["Nb", "4a", 0, 0, 0], ["Ni", "4c", 0.25, 0.25, 0.25], ["In", "4b", 0.5, 0.5, 0.5]], "relaxed_in": "r²SCAN", "starting_structure": "a calculated one from the Alexandria database"}, "values": {"static_permittivity": null, "electronic_permittivity": null, "ionic_permittivity": null, "refractive_index": null, "principal_refractive_indices": null, "birefringence": null, "reflectance_below_the_gap": null, "electronic_polarisability_Å3_per_formula_unit": null, "static_permittivity_tensor": null, "electronic_permittivity_tensor": null, "born_charges_e": null, "infrared_active_frequencies_cm-1": null, "permittivity_that_each_adds": null, "other_optical_frequencies_cm-1": null, "highest_polar_longitudinal_frequency_cm-1": null}, "ground_state": {"method": "r²SCAN", "program": "dft", "energy_above_hull_meV_per_atom": 52, "magnetic_order": "none"}, "notes_on_the_results": {"notes": ["The k-mesh may be coarse for the vibrations. It wasn't refined further, since a small error in their forces would change the static permittivity by under 4%.", "The numbers that follow are only as calculated, and are too unsure to count as results. In r²SCAN the least direct gap is only 0.26 eV, under our limit of 0.3 eV, below which the response to a field may not be converged.", "Electronic permittivity ε∞, with the ions held: 32.27. Well below the gap and above the vibrations, the mean gives a refractive index of 5.680. The least direct gap is only 0.26 eV in r²SCAN, whose gaps are usually too narrow, so the electronic permittivity and the figures that grow with it may be too large. In our tests r²SCAN's ε∞ was 7% above measurement in GaAs, but 29% in Cu₂O, whose band edge has d states.", "Born charges in e, as means over directions: Nb +3.94, Ni −4.60, In +0.66.", "Static permittivity, with the ions free and the cell held: 40.9. Of the 8.60 that the ions add to the mean permittivity, 7.76 comes from the vibration at 244 cm⁻¹ (kinetic energy 77% Ni and 15% Nb) and 0.84 from that at 200 cm⁻¹ (50% Nb and 49% In). The polar vibrations' mean frequency, weighted by what each adds and taken over inverse squares, is 238 cm⁻¹.", "Optical vibrations at Γ, without the longitudinal shift, in cm⁻¹: 200* (×3), 244* (×3). Those marked * are infrared-active. The lowest optical vibration's kinetic energy is 50% Nb and 49% In, and the highest one's 77% Ni and 15% Nb. With the field that a long polar wave brings, the highest frequency in any direction is 272 cm⁻¹, and that vibration's kinetic energy is 74% Ni and 22% Nb."]}, "run_times": {"this_property": ["r²SCAN DFPT Γ-point phonons, permittivity and Born charges with their ground state (3 atoms, 9×9×9 k-mesh, 14×14×14 k-mesh for the density and further k-points of its own for the field's response): 57 s on 4 vCPUs (Intel Xeon)."]}}